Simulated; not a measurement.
{"formula": "Li2CaSn", "space_group": "Fm-3m", "property": "plasma frequency and Fermi velocity", "method": {"name": "r²SCAN", "program": "The DFT code and BoltzTraP2 26.3.1", "known_error": "In our tests on 28 metals, its plasma frequencies missed the measured ones by 13% in the median and were mostly too high, most of all in the magnets Fe and FeSn, at 1.7 and 2.6 times the measured."}, "notes": ["BoltzTraP2 interpolated the bands from 10280 irreducible k-points. The sums over the Fermi surface are at 300 K, without spin–orbit coupling. The plasma frequency is Drude's, unscreened. All electrons are taken to have one mean free path λ, which isn't calculated. Correlations that make electrons heavier are left out."], "caution": "Some of these results are doubtful; see the notes after them.", "values": {"plasma_frequency_eV": 0.59, "rms_fermi_velocity_1e5_m_per_s": 3.72, "resistivity_times_mean_free_path_1e-16_ohm_m2": 666}, "structure": {"cell": {"a": 6.919}, "sites": [["Li", "8c", 0.25, 0.25, 0.25], ["Ca", "4a", 0, 0, 0], ["Sn", "4b", 0.5, 0.5, 0.5]], "relaxed_in": "r²SCAN", "starting_structure": "a calculated one from the Materials Project"}, "ground_state": {"method": "r²SCAN", "program": "dft", "energy_above_hull_meV_per_atom": 0, "magnetic_order": "none"}, "notes_on_the_results": {"notes": ["On their own k-mesh, these sums have 0.020 states per eV and atom at the Fermi level.", "In this method it has few carriers, whose number rests on a slight overlap of the bands, so these figures are only rough.", "The remaining notes are on the crystal's structure and ground state.", "The ground state's bands, in r²SCAN, touch or overlap only slightly, and that functional can close a real gap."]}, "run_times": {"this_property": ["r²SCAN single point with band energies, 10 runs (4 atoms, 8×8×8 k-mesh): from 5 s (bands at 45 k-points) to 11 s (bands at 560 k-points) on 4 vCPUs, summing to 77 s.", "r²SCAN single point with band energies, 5 runs (4 atoms, 8×8×8 k-mesh): from 7 s (bands at 1,330 k-points) to 20 s (bands at 3,654 k-points) on 16 vCPUs, summing to 58 s.", "BoltzTraP2, band interpolation and Boltzmann transport, 5 runs (4 atoms, 6 bands): from 4 s (220 irreducible k-points) to 24 s (1,330 irreducible k-points) on 4 vCPUs (AMD EPYC), summing to 46 s.", "BoltzTraP2, band interpolation and Boltzmann transport, 2 runs (4 atoms, 6 bands): 2.2 min (3,654 irreducible k-points) and 18 min (10,280 irreducible k-points) on 32 vCPUs (AMD EPYC).", "Together these used 11 vCPU-hours."]}}